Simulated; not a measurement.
{"material": "amorphous Zr₄₄Hf₃₇Ta₁₉ oxide", "family": "amorphous high-κ oxides", "design": {"base": "Zr", "second": "Ta", "second_percent": 19, "third": "Hf", "third_percent": 37, "fourth": null, "fourth_percent": 0, "nitrogen": 0}, "nominal_atomic_percent": {"Hf": 11.95, "O": 67.69, "Ta": 6.14, "Zr": 14.22}, "method": "One cell of this glass, which learned potentials quenched from the melt and DFT then relaxed. One cell's values scatter about the glass's. Springs kept the hot anions from pairing. So fast a quench leaves more disorder than a real glass has, and the composition may really crystallise or unmix. VASP then calculated the cells in r²SCAN+rVV10 at one k-point, without spin. A cell counts as relaxed if no force is over 0.15 eV/Å. A learned potential proposes how the ions follow a strain or a field, and directions in which it slides are pinned. That can leave one cell's modulus a fifth too high. The moduli are Voigt's averages, an upper bound. Neighbours are counted within 1.32 times the cation's usual distance to its three nearest anions, and their means are over the cations. The mean bond length averages each kind of bond's median. The formation energy is from the elements' crystals and molecules, whose runs had their own cutoff and k-meshes, with no correction. The electrons' responses are plain r²SCAN's. The spectrum is of independent electrons on a finer mesh, with the empty bands raised by HSE06's shift. Tauc's line is fitted where α is 30,000 to 200,000 per cm, and no gap is given where it ends well below the cells' lowest transitions. The index is at 633 nm, from ε∞ in a finite field, with that spectrum's dispersion.", "check_against_measurements": {"summary": "Against measurements on dense films and bulk glasses of oxides and oxynitrides, this method's mean error, and its root-mean-square error in a change, were: density 1% low and 5% (45 cases); Young's modulus 18% low and 21% (29 cases); index 1% high and 3% (34 cases); dielectric constant κ 3% low and 37% (76 cases); Tauc gap 13% low and 23% (31 cases, and 1 with no value). Over amorphous materials of all sorts, they were 1% high and 2% for 50 bond lengths, and 1% high and 13% for 53 coordination numbers. No formation energy or thermal conductivity was compared.", "properties": {"density": {"bar": "met", "least_change_taken_as_resolved": "12%"}, "Young's modulus": {"bar": "missed, with an error in a change of 21% (23% among films), against a bar of 11% and 64% for predicting no change", "least_change_taken_as_resolved": "26%"}, "refractive index": {"bar": "missed, with an error in a change of 4.1% among films, against a bar of 3.5% and 19% for predicting no change", "least_change_taken_as_resolved": "7%"}, "dielectric constant κ": {"bar": "missed, with an error in a change of 37% (45% among films), against a bar of 15% and 90% for predicting no change", "least_change_taken_as_resolved": "57%"}, "Tauc gap": {"bar": "missed, with an error in a change of 23%, against a bar of 9% and 39% for predicting no change", "least_change_taken_as_resolved": "26%"}, "mean bond length": {"bar": "missed, with an error in a change of 2.7% among films, against a bar of 2% and 22% for predicting no change", "least_change_taken_as_resolved": "4%"}, "mean coordination number": {"bar": "missed, with an error in a change of 13% (15% among films), against a bar of 10% and 69% for predicting no change", "least_change_taken_as_resolved": "17%"}}}, "known_limit": "In the comparison with measurements, five of nine films with much La or Zr had a calculated κ of 1.6 to 1.8 times the measured one, though two of LaLuO₃ had a third too little. So a rise in κ that comes from adding either may not be real.", "atoms_in_the_cell": {"Hf": 12, "O": 67, "Ta": 6, "Zr": 14}, "density_g_per_cm3": 7.917, "youngs_modulus_gpa": 144.975, "mean_coordination": 6.656, "mean_bond_length_angstrom": 2.115, "formation_energy_ev_per_atom": -3.57, "static_dielectric_constant": 26.541, "refractive_index": 2.207, "tauc_gap_ev": 4.938, "bulk_modulus_gpa": 135.288, "shear_modulus_gpa": 54.857, "electronic_dielectric_constant": 4.701, "hse06_gap_between_levels_at_gamma_ev": 4.662, "failures": [], "structure_from_the_learned_potential": {"cubic_cell_side_angstrom": 10.577, "positions_angstrom": {"Hf": [[9.846, 8.18, 3.668], [5.69, 6.811, 7.509], [9.528, 7.832, 7.39], [7.235, 9.136, 9.456], [2.159, 6.403, 1.327], [5.814, 1.346, 10.303], [9.596, 4.877, 3.158], [0.438, 0.004, 2.052], [5.386, 7.166, 0.655], [1.702, 2.483, 6.91], [7.712, 4.653, 9.842], [7.128, 9.625, 2.18]], "O": [[2.856, 4.225, 4.592], [9.112, 8.611, 5.574], [9.177, 6.114, 9.946], [8.146, 5.188, 4.68], [7.29, 1.077, 1.778], [7.348, 0.54, 9.169], [6.271, 5.17, 8.621], [3.749, 2.973, 6.504], [9.379, 8.888, 9.263], [9.641, 1.393, 2.741], [8.074, 0.131, 4.271], [4.582, 3.398, 10.401], [8.046, 3.556, 2.648], [7.377, 8.213, 7.559], [1.672, 4.596, 0.264], [5.771, 7.728, 9.351], [4.091, 5.732, 1.301], [0.733, 7.765, 2.107], [5.715, 10.561, 6.614], [0.246, 9.482, 7.119], [2.526, 6.399, 6.354], [4.064, 1.136, 0.728], [3.227, 3.428, 2.143], [4.569, 10.486, 9.056], [5.896, 9.826, 0.509], [3.494, 9.56, 5.25], [0.282, 6.844, 4.769], [8.328, 0.085, 6.781], [9.272, 9.375, 1.935], [8.779, 5.933, 7.022], [10.429, 3.522, 1.945], [6.572, 5.452, 0.857], [7.191, 2.913, 0.217], [5.671, 2.318, 8.429], [5.693, 10.018, 3.74], [6.267, 2.542, 5.626], [2.915, 9.836, 2.337], [1.264, 5.268, 2.856], [9.874, 0.944, 0.16], [7.729, 8.248, 3.663], [9.557, 3.619, 10.171], [5.24, 5.039, 6.34], [1.954, 1.004, 9.815], [2.319, 9.253, 8.725], [0.521, 6.678, 7.918], [8.762, 2.402, 5.54], [8.202, 3.487, 7.839], [0.915, 9.538, 0.311], [5.51, 7.858, 2.55], [3.457, 7.945, 0.404], [0.081, 1.381, 7.536], [5.442, 2.694, 3.373], [6.052, 7.485, 5.49], [1.133, 1.868, 5.023], [3.854, 5.924, 8.67], [1.602, 1.619, 1.87], [1.091, 6.868, 10.224], [0.338, 9.897, 4.017], [0.273, 4.074, 7.402], [7.64, 8.128, 0.612], [2.619, 0.733, 7.127], [5.292, 5.142, 3.654], [3.049, 7.223, 3.608], [9.103, 6.588, 2.33], [0.041, 4.247, 4.814], [4.153, 8.151, 7.341], [2.469, 3.385, 8.71]], "Ta": [[4.805, 3.718, 5.049], [4.004, 9.029, 3.582], [1.988, 6.052, 4.648], [3.977, 10.078, 7.261], [9.018, 2.305, 1.111], [9.245, 4.259, 6.336]], "Zr": [[2.627, 2.665, 0.245], [0.322, 4.995, 9.386], [1.502, 3.082, 3.29], [9.861, 7.811, 0.556], [2.43, 7.265, 8.272], [4.421, 3.962, 8.278], [6.751, 6.481, 3.949], [10.096, 0.332, 5.708], [7.422, 2.007, 3.829], [0.464, 10.461, 8.973], [7.28, 1.739, 7.299], [5.159, 4.043, 1.757], [3.148, 9.978, 0.074], [7.114, 9.395, 5.531]]}}, "structure_relaxed_by_dft": {"cubic_cell_side_angstrom": 10.536, "positions_angstrom": {"Hf": [[9.806, 8.143, 3.657], [5.678, 6.781, 7.452], [9.491, 7.795, 7.37], [7.205, 9.105, 9.411], [2.166, 6.383, 1.334], [5.8, 1.342, 10.272], [9.572, 4.87, 3.138], [0.418, 0.008, 2.035], [5.378, 7.127, 0.625], [1.685, 2.502, 6.878], [7.703, 4.64, 9.762], [7.105, 9.588, 2.17]], "O": [[2.8, 4.195, 4.638], [9.092, 8.569, 5.553], [9.156, 6.088, 9.889], [8.117, 5.174, 4.66], [7.267, 1.075, 1.744], [7.338, 0.546, 9.144], [6.229, 5.151, 8.587], [3.74, 2.932, 6.512], [9.337, 8.854, 9.233], [9.598, 1.422, 2.747], [8.053, 0.124, 4.252], [4.557, 3.398, 10.365], [8.003, 3.567, 2.621], [7.343, 8.198, 7.509], [1.688, 4.586, 0.299], [5.755, 7.696, 9.291], [4.088, 5.705, 1.311], [0.711, 7.717, 2.105], [5.693, 10.536, 6.583], [0.265, 9.432, 7.097], [2.507, 6.425, 6.337], [4.066, 1.145, 0.755], [3.225, 3.405, 2.179], [4.581, 10.457, 9.024], [5.862, 9.781, 0.504], [3.465, 9.538, 5.234], [0.229, 6.747, 4.739], [8.303, 0.061, 6.761], [9.227, 9.342, 1.917], [8.689, 5.917, 7.026], [10.386, 3.525, 1.898], [6.564, 5.429, 0.848], [7.182, 2.916, 0.195], [5.656, 2.32, 8.409], [5.674, 9.978, 3.725], [6.269, 2.559, 5.621], [2.906, 9.793, 2.325], [1.258, 5.236, 2.854], [9.849, 0.936, 0.155], [7.699, 8.231, 3.655], [9.547, 3.601, 10.102], [5.184, 5.011, 6.334], [1.971, 1.021, 9.779], [2.33, 9.249, 8.691], [0.52, 6.646, 7.888], [8.731, 2.38, 5.536], [8.163, 3.482, 7.819], [0.937, 9.503, 0.316], [5.49, 7.823, 2.53], [3.448, 7.906, 0.369], [0.073, 1.397, 7.523], [5.43, 2.656, 3.373], [6.035, 7.421, 5.435], [1.137, 1.826, 5.004], [3.835, 5.911, 8.657], [1.589, 1.609, 1.859], [1.099, 6.846, 10.186], [0.34, 9.852, 3.988], [0.254, 4.081, 7.334], [7.587, 8.083, 0.61], [2.576, 0.736, 7.122], [5.255, 5.099, 3.662], [3.029, 7.188, 3.571], [9.027, 6.574, 2.315], [0.023, 4.173, 4.775], [4.148, 8.126, 7.304], [2.381, 3.437, 8.684]], "Ta": [[4.782, 3.677, 5.037], [3.99, 8.989, 3.573], [1.978, 6.016, 4.643], [3.953, 10.051, 7.235], [8.986, 2.315, 1.08], [9.176, 4.252, 6.294]], "Zr": [[2.615, 2.659, 0.27], [0.387, 4.948, 9.329], [1.474, 3.053, 3.297], [9.813, 7.758, 0.546], [2.425, 7.261, 8.273], [4.399, 3.954, 8.264], [6.729, 6.45, 3.854], [10.071, 0.321, 5.685], [7.421, 1.999, 3.812], [0.473, 10.438, 8.937], [7.26, 1.716, 7.283], [5.154, 4.017, 1.76], [3.156, 9.946, 0.084], [7.093, 9.342, 5.513]]}}, "run_times": ["melt and quench on the learned potential PET-MAD-S 1.6 (with VASP's single points, to correct its pressure), 6 runs (99 to 102 atoms): 3,062 to 4,533 s each on 4 vCPUs (Intel Xeon).", "r²SCAN+rVV10 relaxation in VASP, 6 runs (99 to 102 atoms): 318 to 616 s each on 16 vCPUs (AMD EPYC, Intel Xeon).", "r²SCAN response to a field in VASP, 4 runs (99 atoms): 962 to 2,833 s each on 16 vCPUs (AMD EPYC, Intel Xeon).", "r²SCAN+rVV10 force constants in VASP, 4 runs (99 atoms): 455 to 946 s each on 16 vCPUs (AMD EPYC, Intel Xeon).", "r²SCAN+rVV10 elastic constants in VASP, 6 runs (99 to 102 atoms): 996 to 1,662 s each on 16 vCPUs (AMD EPYC, Intel Xeon).", "HSE06 levels in VASP, 4 runs (99 atoms): 162 to 428 s each on 16 vCPUs (AMD EPYC, Intel Xeon).", "r²SCAN optical spectrum in VASP, 4 runs (99 atoms): 475 to 1,246 s each on 16 vCPUs (AMD EPYC, Intel Xeon)."]}